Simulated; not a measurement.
{"film": "amorphous InGaZnO₄", "defect": "an oxygen vacancy", "method": "Plane-wave PAW DFT in VASP 6.6.1, with the potentials In_d, Ga_d_GW, Zn, O and H, at 450 eV, in a periodic amorphous cell of about 72 metal atoms, made self-consistent at the one k-point (¼, ¼, ¼). Each run begins with a rough one in PBEsol, which in a charged cell gives a BRMIX warning, as it starts from neutral atoms. Every run is a single point at a structure that r²SCAN relaxed in our DFT code, in a cell that a learned potential had quenched. A defect's structure is a minimum from a search about one site. It needn't be the lowest there, nor its charge the stable one. The cell has one defect for about 100 O, and a uniform background cancels any charge. Its O are matched to the perfect film's by the least movement, which also names any vacant site, and a distance from the defect is from the nearest of that site and its H. r²SCAN and LAK are meta-GGAs, and HSE06 is a screened hybrid. A quadrupole coupling, as NMR sees it, is C_Q = eQV_zz/h, where V_zz is the largest principal value in size of the electric field gradient at the nucleus, with the atoms at rest and no spin. η is that tensor's asymmetry, from 0 to 1, and near 1 the sign of C_Q means little. Q is 2.85783 for ²H, −25.58 for ¹⁷O, 772 for ¹¹⁵In, 107 for ⁷¹Ga and 122 for ⁶⁷Zn, in mb (Pyykkö, Mol. Phys. 116, 1328, 2018), the last good to 8%. The cores are frozen, so their polarisation is left out. The atoms described are any H, any hydroxyl's O, the nearest metal to any H on metal and, where electrons are trapped, the nearby metal or pair of metals whose spheres gain most s electrons in r²SCAN. Beside an H, those must also match the metals that hold the electrons in our DFT code. If that leaves no O or no metal, the most changed one is added, which is that within 4 Å whose 1s level the defect moves most, up or down. In, Ga and Zn count as bonded to O within 2.65, 2.35 and 2.5 Å, and to H within 2.45, 2.2 and 2.25, and H to O within 1.3.", "film's_making": "The film is modelled by 8 cubic, periodic and stoichiometric cells of 168 atoms, with no surface and no hydrogen of their own. A learned potential cooled each from a melt, at 10 K/ps from 1,900 to 700 K, at no pressure. r²SCAN relaxed the cells to zero pressure, though a cube keeps a shear stress of about 1 GPa, and aged them: it put a vacancy (neutral, and +2) or a proton at each O, or a hydride beside each metal atom, relaxed, undid that and relaxed again, and kept any form that was over 0.04 eV lower with no O–O or metal–metal bond. A wider search can still find lower ones. A sputtered or ALD film isn't made so, and its structure may differ.", "known_errors": "Against PySCF's r²SCAN with all electrons in 11 small molecules, the gradients at In, Ga and Zn were on average 10 to 12% too small with the usual potentials, and 2 to 4% with semicore ones, which free the next s and p shells. With either they were about 4% too small at O, and 3% too large at H. In four cells of amorphous InGaZnO₄, semicore potentials raised In's by 10%, Ga's by 9% and Zn's by 4%. No value here is corrected for that. In five defects' cells with the usual potentials, a cutoff of 600 eV or four k-points moved an element's in r²SCAN by under 1% on average. No larger cell was tried, and no second code has repeated a film.", "lab_check": "Against seven measured couplings of Zn, Ga and O in crystalline oxides and hydroxides, r²SCAN's median miss was 20%, which misses our bar of 15%, LAK's 20% and HSE06's 18%. r²SCAN's were 20 to 26% too small at three Ga, 43% at the one Zn, and up to 17% too large at three O. With semicore potentials, which we tried afterwards, its median miss was 18%. We found none at In or H, or in a film.", "series": "Quadrupole couplings: oxygen vacancies in amorphous InGaZnO₄", "cell": {"name": "cell 5, site 92", "atoms_with_no_defect": "In24 Ga24 Zn24 O96", "side_Å": 12.84, "film's_density_g/cm³": 5.84}, "charge": "0", "metals_about_the_vacant_site_in_the_perfect_film": "In3Ga", "atoms_within_4_Å_of_the_defect_or_described_below,_by_their_numbers_in_this_cell,_xyz_in_Å": "the vacant site: 0.00 0.00 0.00; Ga 32: 0.88 -0.69 -0.81; In 12: 0.28 1.25 1.34; In 4: -1.56 -1.26 0.94; O 76: -0.12 -0.08 -2.37; In 23: -1.72 1.04 -1.64; O 105: -1.19 2.33 0.03; O 165: -1.55 0.55 2.29; O 152: -2.81 0.22 -0.04; O 77: 1.00 -2.59 -0.70; O 117: 2.49 0.11 -1.42; O 135: 0.08 -2.19 2.06; O 154: 2.24 2.20 0.65; O 142: 1.27 0.19 3.03; O 85: -2.13 -2.42 -0.83; Ga 47: 2.49 1.99 -1.24; O 146: 1.01 2.91 -1.88; Zn 58: -2.84 1.80 1.35; Zn 53: 1.66 -3.26 1.18; Ga 31: 0.29 -1.34 3.67; Zn 66: -0.63 -3.82 -0.90", "nuclei": [{"nucleus": "¹⁷O of atom 146", "is": "the most changed O within 4 Å", "neighbours_(and_how_many_O_each_metal_has)": "Ga at 1.85 Å (4 O), In at 2.12 Å (5 O), In at 2.15 Å (5 O)", "from_the_defect_Å": 3.6, "in_the_perfect_film": "Ga at 1.90 Å (4 O), In at 2.18 Å (5 O), In at 2.23 Å (6 O), In at 2.56 Å (6 O)", "moved_from_there_Å": 0.31, "in_the_perfect_film_in_r²SCAN": {"C_Q_MHz": -2.15, "η": 0.71}, "C_Q_MHz": {"r²SCAN": 4.52, "LAK": 4.13, "HSE06": 4.8}, "η": {"r²SCAN": 0.41, "LAK": 0.45, "HSE06": 0.39}}, {"nucleus": "⁷¹Ga of atom 32", "is": "a metal with a share of the trapped electrons", "neighbours": "O at 1.90, 1.91 and 1.95 Å; nearest metal In at 2.95 Å", "from_the_defect_Å": 1.38, "in_the_perfect_film": "O at 1.83, 1.83, 1.85 and 1.89 Å; nearest metal Zn at 3.04 Å", "moved_from_there_Å": 0.5, "s_electrons_gained_in_r²SCAN": 0.09, "in_the_perfect_film_in_r²SCAN": {"C_Q_MHz": -15.1, "η": 0.93}, "C_Q_MHz": {"r²SCAN": 14.1, "LAK": 15.1, "HSE06": 14.8}, "η": {"r²SCAN": 0.28, "LAK": 0.25, "HSE06": 0.23}}, {"nucleus": "¹¹⁵In of atom 12", "is": "a metal with a share of the trapped electrons", "neighbours": "O at 2.19, 2.20, 2.23, 2.24 and 2.28 Å; nearest metal Ga at 2.95 Å", "from_the_defect_Å": 1.85, "in_the_perfect_film": "O at 2.11, 2.11, 2.17, 2.20, 2.21 and 2.28 Å; nearest metal Zn at 3.13 Å", "moved_from_there_Å": 0.28, "s_electrons_gained_in_r²SCAN": 0.05, "in_the_perfect_film_in_r²SCAN": {"C_Q_MHz": -148, "η": 0.07}, "C_Q_MHz": {"r²SCAN": 72, "LAK": 76, "HSE06": 78}, "η": {"r²SCAN": 0.85, "LAK": 0.99, "HSE06": 0.85}}], "other_atoms_within_4_Å": {"columns": "the atom (and its neighbours), its distance from the defect in Å, C_Q in MHz in the perfect film in r²SCAN, the same here in r²SCAN, LAK and HSE06, and η here in r²SCAN", "rows": ["In 4 (5 O, was 6 O) 2.22 99 -77 -75 -81 0.70", "O 76 (InGa2) 2.37 5.73 6.24 5.88 6.43 0.36", "In 23 (5 O, was 6 O) 2.59 141 -144 -144 -153 0.88", "O 105 (In3Zn) 2.61 1.90 1.57 1.42 1.79 0.60", "O 165 (In2Zn2) 2.82 2.57 3.36 3.16 3.44 0.41", "O 152 (In3Zn) 2.82 3.22 3.57 3.42 3.70 0.23", "O 77 (GaZn3) 2.87 -4.02 -3.39 -3.23 -3.54 0.37", "O 117 (Ga2Zn) 2.87 5.76 5.71 5.33 5.91 0.27", "O 135 (InGaZn) 3.01 5.83 5.91 5.57 6.09 0.23", "O 154 (InGa2) 3.20 3.62 2.85 2.65 3.03 0.75", "O 142 (In2GaZn) 3.29 -2.03 -1.63 -1.54 -1.77 0.52", "O 85 (InGaZn2) 3.32 -2.88 -2.83 -2.68 -3.00 0.78", "Ga 47 (4 O) 3.42 -13.4 16.5 16.6 17.0 0.62", "Zn 58 (5 O) 3.62 20.8 25.6 26.1 25.6 0.42", "Zn 53 (5 O) 3.85 -7.4 -6.8 -7.0 -7.0 0.52", "Ga 31 (4 O) 3.92 24.9 23.0 23.1 24.1 0.85", "Zn 66 (5 O) 3.98 11.1 14.1 14.5 14.1 0.07"]}, "run_times": ["r²SCAN ground state, with core levels and field gradients, in VASP, 2 runs (167 to 168 atoms): 502 to 1,020 s each on 16 vCPUs (AMD EPYC, Intel Xeon).", "LAK ground state, with core levels and field gradients, in VASP (167 atoms): 685 s on 16 vCPUs (Intel Xeon).", "HSE06 ground state, with core levels and field gradients, in VASP (167 atoms): 3,284 s on 16 vCPUs (Intel Xeon)."]}